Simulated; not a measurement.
{"formula": "Co4Ir3", "space_group": "Immm", "property": "magnetocrystalline anisotropy and orbital moments", "method": {"name": "r²SCAN with spin–orbit coupling, in the projected form, by second variation, summed by tetrahedra", "program": "dft", "known_error": "On 20 ferromagnetic metals in our tests, given their measured structures and orders, it had the measured easy direction for 16 and the anisotropy constant within a factor of two for 10, but another order can reverse its sign. r²SCAN has no unique form for spins that can tilt. On 60 random magnets with small cells, in the DFT code but with smearing, older PAW data and coarser k-meshes, the spin–orbit part in its multicollinear form, which we trust less, differed from the projected form's by a median of 21%, and had the other sign for 6. In the projected form, second variation came within 10% of self-consistent runs for 56 of the 58 of those that had both."}, "notes": ["With so heavy an element, second variation can be a third off a self-consistent result.", "The anisotropy is for 0 K, and includes the dipolar energy. We haven't tested the orbital moments against measurements.", "The remaining notes are on the crystal's structure and ground state.", "r²SCAN puts the magnetic metals Cr, Fe and Co too low in energy beside many of their compounds, so one that has been made can seem unstable, most of all where that element is among its competing phases.", "r²SCAN can give a metal moments that are too large, or that the real one lacks, and can choose the wrong order."], "structure": {"cell": {"a": 2.655, "b": 3.606, "c": 18.316}, "sites": [["Co", "4i", 0, 0, 0.2854], ["Co", "4i", 0, 0, 0.4276], ["Ir", "2a", 0, 0, 0], ["Ir", "4i", 0, 0, 0.1454]], "relaxed_in": "r²SCAN", "starting_structure": "a calculated one from the Alexandria database"}, "values": {"anisotropy_constant_MJ_per_m3": 12.8, "anisotropy_energy_meV_per_magnetic_atom": 1.8, "easy_axis": "b", "hard_axis": "a", "direction_is_clear_of_the_k_point_error": true, "orbital_moments_μB": {"spins along b": {"Co1": 0.088, "Co2": 0.081, "Ir2": 0.075}, "spins along c": {"Co1": 0.077, "Co2": 0.073, "Ir2": 0.106}}}, "ground_state": {"method": "r²SCAN", "program": "dft", "energy_above_hull_meV_per_atom": 78, "magnetic_order": "antiferromagnetic"}, "notes_on_the_results": {"notes": ["In the calculated order, spins are parallel out to 2.61 Å, and opposed in 1/3 of the Co2–Co2 pairs at 2.65 Å and in none of the Co1–Co1 pairs at 2.66 Å. An element's sites are numbered as they come in the structure. The real crystal's pattern can be another.", "Spin–orbit coupling is added to the collinear state by second variation. In r²SCAN the spin moments within atomic spheres are Co1 ±2.07, Co2 ±2.04, Ir2 ±0.69 μB. The magnetic atoms are taken to be those of Co1 and Co2.", "The easiest direction is b. Spins along c cost 1.75 meV per magnetic atom more, and along a, the hardest, 4.31. The barrier between the first two is K = 12.81 MJ/m³, to within about 0.42 from the k-points and how they are summed.", "In meV per magnetic atom, the energy along c less that along b is made of +1.56 from spin–orbit coupling in second variation with smearing, +0.12 from removing the smearing and +0.08 from the dipolar fields between the atoms (without a sample's shape). Half the change in each element's spin–orbit energy is Co −0.14, Ir +1.43. That splits what two elements cause together equally between them, and would add up to the first part if second order were exact.", "Orbital moments are means over a site's atoms, projected on orthogonalised (Löwdin) atomic orbitals, in second variation, and positive where parallel to the atom's spin.", "The dipolar part is summed over the spin density of the run without spin–orbit coupling. It leaves out each atom's field on itself, taking an atom to be all the points that lie nearest to it.", "In its projected form, r²SCAN sees the spin density only along the direction that is being tested, so a tilt of the spins away from that direction has no exchange field.", "The finest k-mesh has 1,568 points. The directions' energies are summed on it by tetrahedra, which have no smearing but converge more slowly with the k-mesh. The density, the spin and orbital moments and the elements' shares have a Gaussian smearing of 0.1 eV. The PAW data and the cutoff, of 627 eV, are the defaults of the DFT code."]}, "run_times": {"this_property": ["r²SCAN single point (14 atoms, 196 k-points, spin-polarised): 40 s on 8 vCPUs (Intel Xeon).", "NumPy and SciPy, dipolar sum over the spin density: 5 s on 8 vCPUs (Intel Xeon).", "r²SCAN single point with force-theorem magnetic anisotropy, continued from the converged state, 2 runs (14 atoms, 196 k-points, spin-polarised): 1.7 min and 5.3 min (1,568-point k-mesh for the non-self-consistent bands) on 8 vCPUs (Intel Xeon).", "Together these used 62 vCPU-minutes."]}}